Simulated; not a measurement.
{"fragment": "CH3C(CH3)NC", "formula": "C4H6N", "face": "NiSi(111)", "about": "Part of a network of reactions for the thermal atomic layer deposition of NiSi on itself. The slab was cut from the crystal at rev-vdW-DF2's lattice (a = 5.156, b = 3.364, c = 5.600 Å), and is 8.2 Å thick, with its lowest 57% of atoms held and Ni and Si outermost. In rev-vdW-DF2 it had the lowest surface energy, by only 1 to 3%, of 39 endings of 9 low-index faces that aren't polar, each in its smallest cell, at chemical potentials midway between those of the film's equilibria with its two neighbouring solids. In rev-vdW-DF2's tests of this slab with Cl, CO and an adatom, a finer k-mesh than the energies' moved an energy of adsorption by up to 0.01 eV (0.8%), a wider cell (where the site was the same) by 0.009 eV (0.7%), and more held layers by 0.03 eV (2.3%), where the percentages are of those energies' mean size.", "method": "Plane-wave PAW DFT. rev-vdW-DF2 made the structures and vibrations, from starts that learned potentials proposed, and r²SCAN+rVV10, optB88-vdW and RPBE are single points on those structures. optB88-vdW is close kin to rev-vdW-DF2, so their agreement shows little, and RPBE has no dispersion, so it binds large fragments too weakly. A star marks what is adsorbed. Each fragment is alone in its cell on a clean face, where a film that grows is crowded and rough. Energies are electronic, with no zero-point energy unless they say so. The slab is Ni42Si48, with its lowest 51 atoms held, in a cell of 1.16 nm² by 25 Å, with a dipole correction. Its k-mesh is 2×2 shifted for structures and 3×3 shifted for energies, which are extrapolated from a Gaussian smearing of 0.2 eV. Each energy had a search for lower electronic states. rev-vdW-DF2's also tested for a magnet, and the other methods have spin only where it found one. Free molecules and solids were relaxed in rev-vdW-DF2 too, in cells and meshes of their own, and each method has one cutoff for them and the slab. Atoms count as bonded within 1.22 times the sum of their covalent radii plus 0.1 Å, and hollows of different stacking aren't told apart. Wavenumbers are with the slab held still, so by the reduced mass the stretch of a bond to one of its atoms is too low, by up to about half where that atom is much the lighter.", "search": "The learned potential PET-MAD relaxed 112 starts, which were made by docking it at random sites. It then tried 96 changes to the lowest. Another learned potential relaxed 144 more starts. DFT relaxed 4 of the proposed structures.", "known_errors": ["Against 9 binding energies of H, O and small molecules on Ru, Rh and Ir, derived from measurements, the mean absolute error was 0.33 eV (29% of the mean size) in rev-vdW-DF2, 0.49 (43%) in r²SCAN+rVV10, 0.33 (29%) in optB88-vdW and 0.29 (25%) in RPBE. In rev-vdW-DF2, all of them were too strong. RPBE's error is mostly that of NH₃ and two alkanes, which it binds too weakly or not at all. In rev-vdW-DF2, 7 differences between them of over 0.2 eV (0.61 on average) were 25% off, and 100% had the right sign. So rev-vdW-DF2 missed our pass mark (0.2 eV and 25%, with differences under 50% off and 85% right in sign). Trends between faces are barely tested. No measured case had a halogen, a precursor or a large ligand, or was on Mo or a compound.", "A random 75 early fragments were searched again, about three times as hard and from another seed. In rev-vdW-DF2 that found a state over 0.1 eV lower (3% of a mean formation energy) in 6 of them, by at most 0.8 eV. The larger ones among them had had about 50 to 65 starts on PET-MAD, where later ones have 112."], "first_starts_that_became_something_else_on_PET-MAD": {"cyclo[C(CH3)2CN]*": 1}, "formation_energy_eV": {"reaction": "4 CH4(g) + NH3(g) → CH3C(CH3)NC* + 6.5 H2(g)", "rev-vdW-DF2": 3.63, "r²SCAN+rVV10": 4.0, "optB88-vdW": 3.58, "RPBE": 5.23, "range": "1.65 eV, 40% of their mean size (0.42 eV without RPBE)", "signs": "agree"}, "in_rev-vdW-DF2": {"bonded": "C to 1 Ni and 2 Si; N to 1 Si", "bonds_to_the_slab_Å": {"C1–Si(s)": [1.87, 1.89], "C1–Ni(s)": [2.1], "N2–Si(s)": [1.89]}, "own_bonds_Å": {"C1–N2": 1.45, "N2–C3": 1.3, "C3–C4": 1.49, "C3–C8": 1.49}, "bader_charge_e": -1.73, "bader_charges_e": {"C1": -1.17, "N2": -1.42, "C3": 0.61, "C4": 0.01, "C8": 0.01}, "work_function_eV": {"clean": 4.92, "with_it": 3.9}, "d_band_centre_of_the_bonded_atoms_when_clean_eV": -2.19, "largest_move_of_a_slab_atom_Å": 0.34, "poses_and_their_eV_above_it_on_the_structures_mesh": [["C to 1 Ni and 2 Si; N to 1 Si", 0.0], ["C to 1 Ni and 2 Si; N to 1 Si; C to 1 Si", 0.12], ["C to 1 Ni and 2 Si; N to 1 Si", 0.37], ["C to 1 Ni and 1 Si; C to 1 Si", 0.64]], "structure_Å": "C1 0.00 0.00 0.37; N2 0.31 -1.14 1.21; C3 -0.23 -1.36 2.38; C4 -1.15 -0.37 3.00; H5 -2.18 -0.55 2.63; H6 -0.89 0.66 2.69; H7 -1.15 -0.46 4.09; C8 0.08 -2.62 3.11; H9 -0.85 -3.18 3.29; H10 0.77 -3.27 2.54; H11 0.51 -2.39 4.09; Ni(s) 0.49 -0.67 -1.55; Si(s) -1.64 0.25 -0.47; Si(s) 1.50 0.97 -0.23; Si(s) 1.30 -2.19 -0.01"}, "run_times": ["a search for a fragment's poses with the learned potential PET-MAD (101 atoms): 793 s on 16 vCPUs (AMD EPYC).", "relaxations with a learned potential, and not DFT (101 atoms): 24 s on one shared H100.", "rev-vdW-DF2 relaxation of a slab, 5 runs (90 to 101 atoms): 40 to 162 s each on 16 vCPUs (AMD EPYC).", "rev-vdW-DF2 single point on a slab, with a search for lower electronic states, 3 runs (90 to 101 atoms): 27 to 260 s each on 16 vCPUs (AMD EPYC).", "r²SCAN+rVV10 single point on a slab, with a search for lower electronic states, 2 runs (90 to 101 atoms): 126 to 149 s each on 16 vCPUs (AMD EPYC).", "optB88-vdW single point on a slab, with a search for lower electronic states, 2 runs (90 to 101 atoms): 44 to 72 s each on 16 vCPUs (AMD EPYC).", "RPBE single point on a slab, with a search for lower electronic states, 2 runs (90 to 101 atoms): 29 to 44 s each on 16 vCPUs (AMD EPYC).", "rev-vdW-DF2 force constants of an adsorbate by finite differences in the DFT code, 2 runs (101 atoms): 627 to 762 s each on 16 vCPUs (AMD EPYC, Intel Xeon)."]}